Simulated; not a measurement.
{"formula": "Na2ZnSn2S6", "space_group": "Fdd2", "property": "an insulator's gap by self-consistent GW, the same whatever the starting functional", "method": {"name": "QSGW, starting from the crystal as relaxed in r²SCAN+rVV10", "program": "VASP 6.6.1; our DFT code", "as_run": ["QSGW, by VASP on top of our DFT code's G₀W₀, on the structure that r²SCAN+rVV10 relaxed in our DFT code, without spin–orbit coupling or phonons. Starting from HSE06, the levels and orbitals are iterated in both G and the screening."], "by_quantity": ["band gap, least direct gap: QSGW"], "in_general": "Quasiparticle self-consistent GW iterates the levels and orbitals until they reproduce themselves, so it doesn't depend on the starting functional. Its screening lacks the attraction between electrons and holes and is too weak, so its gaps were 0.55 eV wider than measured ones on average over 154 crystals (Großmann and colleagues, 2025). Spin–orbit coupling and phonons, which both narrow gaps, are left out. Our DFT code calculates the first step and VASP the further cycles. Our own scripts extrapolate the first step in plane waves and k-points, add the cycles' change, corrected for their coarse mesh, and interpolate onto denser bands."}, "notes": ["QSGW, by VASP on top of our DFT code's G₀W₀, on the structure that r²SCAN+rVV10 relaxed in our DFT code, without spin–orbit coupling or phonons. Starting from HSE06, the levels and orbitals are iterated in both G and the screening."], "caution": "Some of these results are doubtful; see the notes after them.", "structure": {"cell": {"a": 13.008, "b": 23.448, "c": 7.241}, "sites": [["Na", "16b", 0.0785, 0.2005, 0], ["Zn", "8a", 0, 0, 0.2376], ["Sn", "16b", 0.1225, 0.1111, 0.5143], ["S", "16b", 0.0372, 0.4208, 0.5545], ["S", "16b", 0.0547, 0.3629, 0.0762], ["S", "16b", 0.1044, 0.2648, 0.6724]], "relaxed_in": "r²SCAN+rVV10", "starting_structure": "a measured one from the Crystallography Open Database"}, "values": {"band_gap_by_QSGW_in_eV": 4.01, "least_direct_gap_by_QSGW_in_eV": 4.01}, "notes_on_the_results": {"notes": ["Band gap by QSGW: 4.01 eV, direct, at Γ. Other k-points, in another valley or along a flat band, lie so near an edge in energy that whether the gap is direct is too close to tell. Taken at face value, the valence band is 0.03 eV lower at the zone-boundary point k = (0, 1, 0) than at Γ. Here k is in the reciprocal axes of the conventional cell.", "Between the two edge states HSE06 gives a gap of 2.83 eV, one step of GW from it gives 3.65 and QSGW gives 4.01.", "Spin–orbit coupling changes r²SCAN's gap by under 0.02 eV, which isn't included."], "on_the_method": {"caveats": ["The numerical error is about ±0.09 eV, its largest part from the cycles' k-mesh."], "uncertainty_of_the_calculation": {"band gap": "0.09 eV"}}}, "run_times": {"this_calculation": ["Our DFT code, G₀W₀@HSE06 quasiparticle energies with their ground state, 2 runs (22 atoms, 1,348 bands, 100 eV screening cutoff): 64 s (5 k-points) and 2.3 min (12 k-points) on 16 vCPUs (AMD EPYC).", "Our DFT code, G₀W₀@r²SCAN quasiparticle energies with their ground state, 2 runs (22 atoms, 1 k-point): 15 s (1,348 bands, 100 eV screening cutoff) and 29 s (1,467 bands, 105 eV screening cutoff) on 4 vCPUs (AMD EPYC).", "Our DFT code, G₀W₀@r²SCAN quasiparticle energies with their ground state (22 atoms, 1 k-point, 2,775 bands, 165 eV screening cutoff): 25 s on 16 vCPUs (AMD EPYC).", "Our DFT code, G₀W₀@r²SCAN quasiparticle energies with their ground state (22 atoms, 1 k-point, 5,374 bands, 260 eV screening cutoff): 80 s on 60 vCPUs (AMD EPYC).", "Our DFT code, r²SCAN+rVV10 single point with band energies (22 atoms, 20 k-points, bands at 5 k-points): 15 s on 4 vCPUs (AMD EPYC).", "Our DFT code, r²SCAN single point (22 atoms, 20 k-points): 13 s on 4 vCPUs (AMD EPYC).", "Our DFT code, r²SCAN single point (22 atoms, 75 k-points): 10 s on 16 vCPUs (AMD EPYC).", "Our DFT code, r²SCAN single point with band energies (22 atoms, 20 k-points, bands at 27 k-points): 9 s on 16 vCPUs (AMD EPYC).", "Our DFT code, r²SCAN single point with band energies, 3 runs (22 atoms, 20 k-points): from 12 s (bands at 1 k-point) to 18 s (bands at 8 k-points) on 4 vCPUs (AMD EPYC), summing to 46 s.", "Our DFT code, r²SCAN+SOC single point with band energies (22 atoms, 20 k-points, with a search for the band edges over many further k-points): 54 s on 16 vCPUs (AMD EPYC)."]}}